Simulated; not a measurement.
{"series": "Ions by the loss of NHtBu from MH(NHtBu), in the gas", "what_changes": "the central atom, M", "about": "These values are gathered from the members' own records, and the series may have further members that aren't given here. A pair of members is compared in the methods that have both. The methods disagree on it if two put it in opposite orders, each by more than any stated margin, and it's otherwise too close to tell if one is within that margin. Signs are counted likewise. A percentage is null where the mean size is within the margin. Agreement between methods doesn't show that they're right.", "quantities": [{"quantity": "the threshold at 0 K of dissociative attachment, with the electron on what is lost, in eV", "methods_and_checks": ["A threshold is the least energy that an electron has to bring for the parts at rest, with no barrier or resonance calculated, and a negative one means that the step gives out energy. Single points in PySCF, in a triple-zeta basis with diffuse functions (quadruple zeta for CCSD(T)), on ωB97X-D3(BJ) structures, with a shared spin–orbit shift and, unless the value is vertical, zero-point energy. A member may never have been made. Each ion has the lowest form that any start reached. Other isomers weren't searched for, and may lie lower. Thresholds of attachment aren't checked against measurements."], "members": [{"member": "e⁻ + ZnH(NHtBu) → ZnH + NHtBu⁻", "ωB97M-V": 2.63, "PBE0-D3(BJ)": 2.59, "r²SCAN-D4": 2.54, "B2GP-PLYP-D3(BJ)": 2.67, "CCSD(T)": 2.8}, {"member": "e⁻ + AlH(NHtBu) → AlH + NHtBu⁻", "ωB97M-V": 1.9, "PBE0-D3(BJ)": 2.25, "r²SCAN-D4": 2.34, "B2GP-PLYP-D3(BJ)": 2.14, "CCSD(T)": 1.99}, {"member": "e⁻ + SiH(NHtBu) → SiH + NHtBu⁻", "ωB97M-V": 3.64, "PBE0-D3(BJ)": 3.61, "r²SCAN-D4": 3.51, "B2GP-PLYP-D3(BJ)": 3.59, "CCSD(T)": 3.53}, {"member": "e⁻ + SeH(NHtBu) → SeH + NHtBu⁻", "ωB97M-V": 1.47, "PBE0-D3(BJ)": 1.59, "r²SCAN-D4": 1.43, "B2GP-PLYP-D3(BJ)": 1.49, "CCSD(T)": 1.44}, {"member": "e⁻ + TeH(NHtBu) → TeH + NHtBu⁻", "ωB97M-V": 1.18, "PBE0-D3(BJ)": 1.29, "r²SCAN-D4": 1.12, "B2GP-PLYP-D3(BJ)": 1.22, "CCSD(T)": 1.16}], "agreement": {"margin": 0.05, "all methods": {"on_each_member's_sign": {"agree": 5, "disagree": 0}, "on_each_pair's_order": {"agree": 10, "disagree": 0}}, "PBE0-D3(BJ) against ωB97M-V": {"on_each_member's_sign": {"agree": 5, "disagree": 0}, "on_each_pair's_order": {"agree": 10, "disagree": 0}, "mean_difference": 0.102, "mean_absolute_difference_as_percent_of_the_mean_size": 6.0, "mean_absolute_difference_in_changes_between_members_as_percent_of_their_mean_size": 15.3}, "r²SCAN-D4 against ωB97M-V": {"on_each_member's_sign": {"agree": 5, "disagree": 0}, "on_each_pair's_order": {"agree": 10, "disagree": 0}, "mean_difference": 0.024, "mean_absolute_difference_as_percent_of_the_mean_size": 7.0, "mean_absolute_difference_in_changes_between_members_as_percent_of_their_mean_size": 19.6}, "B2GP-PLYP-D3(BJ) against ωB97M-V": {"on_each_member's_sign": {"agree": 5, "disagree": 0}, "on_each_pair's_order": {"agree": 10, "disagree": 0}, "mean_difference": 0.058, "mean_absolute_difference_as_percent_of_the_mean_size": 3.6, "mean_absolute_difference_in_changes_between_members_as_percent_of_their_mean_size": 9.9}, "CCSD(T) against ωB97M-V": {"on_each_member's_sign": {"agree": 5, "disagree": 0}, "on_each_pair's_order": {"agree": 10, "disagree": 0}, "mean_difference": 0.02, "mean_absolute_difference_as_percent_of_the_mean_size": 3.9, "mean_absolute_difference_in_changes_between_members_as_percent_of_their_mean_size": 11.2}}}, {"quantity": "the threshold at 0 K of dissociative ionisation, in eV", "methods_and_checks": ["A threshold is the least energy that an electron has to bring for the parts at rest, with no barrier or resonance calculated, and a negative one means that the step gives out energy. Single points in PySCF, in a triple-zeta basis with diffuse functions (quadruple zeta for CCSD(T)), on ωB97X-D3(BJ) structures, with a shared spin–orbit shift and, unless the value is vertical, zero-point energy. A member may never have been made. Each ion has the lowest form that any start reached. Other isomers weren't searched for, and may lie lower. The check that follows covers only the members that are marked as within it. On 16 measured thresholds of dissociative ionisation (of halomethanes, three hydrides and three carbonyls), ωB97M-V is off by a mean of 0.25 eV (2.1%), which passes the limit of 3% that was set beforehand, as do its trends."], "members": [{"member": "e⁻ + ZnH(NHtBu) → ZnH⁺ + NHtBu + 2 e⁻", "ωB97M-V": 11.18, "PBE0-D3(BJ)": 11.13, "r²SCAN-D4": 11.28, "B2GP-PLYP-D3(BJ)": 11.27, "CCSD(T)": 11.42}, {"member": "e⁻ + AlH(NHtBu) → AlH⁺ + NHtBu + 2 e⁻", "ωB97M-V": 10.84, "PBE0-D3(BJ)": 10.98, "r²SCAN-D4": 10.98, "B2GP-PLYP-D3(BJ)": 10.98, "CCSD(T)": 11.09}, {"member": "e⁻ + SiH(NHtBu) → SiH⁺ + NHtBu + 2 e⁻", "ωB97M-V": 12.1, "PBE0-D3(BJ)": 12.29, "r²SCAN-D4": 12.34, "B2GP-PLYP-D3(BJ)": 12.18, "CCSD(T)": 12.26}, {"member": "e⁻ + SeH(NHtBu) → SeH⁺ + NHtBu + 2 e⁻", "ωB97M-V": 11.98, "PBE0-D3(BJ)": 11.98, "r²SCAN-D4": 11.88, "B2GP-PLYP-D3(BJ)": 11.93, "CCSD(T)": 12.0}, {"member": "e⁻ + TeH(NHtBu) → TeH⁺ + NHtBu + 2 e⁻", "ωB97M-V": 10.98, "PBE0-D3(BJ)": 10.96, "r²SCAN-D4": 10.81, "B2GP-PLYP-D3(BJ)": 10.93, "CCSD(T)": 10.97}], "agreement": {"margin": 0.05, "all methods": {"on_each_member's_sign": {"agree": 5, "disagree": 0}, "on_each_pair's_order": {"agree": 9, "disagree": 1}}, "PBE0-D3(BJ) against ωB97M-V": {"on_each_member's_sign": {"agree": 5, "disagree": 0}, "on_each_pair's_order": {"agree": 9, "disagree": 0, "too_close_to_tell": 1}, "mean_difference": 0.052, "mean_absolute_difference_as_percent_of_the_mean_size": 0.7, "mean_absolute_difference_in_changes_between_members_as_percent_of_their_mean_size": 18.2}, "r²SCAN-D4 against ωB97M-V": {"on_each_member's_sign": {"agree": 5, "disagree": 0}, "on_each_pair's_order": {"agree": 9, "disagree": 1}, "mean_difference": 0.042, "mean_absolute_difference_as_percent_of_the_mean_size": 1.3, "mean_absolute_difference_in_changes_between_members_as_percent_of_their_mean_size": 30.1}, "B2GP-PLYP-D3(BJ) against ωB97M-V": {"on_each_member's_sign": {"agree": 5, "disagree": 0}, "on_each_pair's_order": {"agree": 9, "disagree": 0, "too_close_to_tell": 1}, "mean_difference": 0.042, "mean_absolute_difference_as_percent_of_the_mean_size": 0.7, "mean_absolute_difference_in_changes_between_members_as_percent_of_their_mean_size": 14.8}, "CCSD(T) against ωB97M-V": {"on_each_member's_sign": {"agree": 5, "disagree": 0}, "on_each_pair's_order": {"agree": 9, "disagree": 1}, "mean_difference": 0.132, "mean_absolute_difference_as_percent_of_the_mean_size": 1.2, "mean_absolute_difference_in_changes_between_members_as_percent_of_their_mean_size": 21.0}}}, {"quantity": "the threshold at 0 K of dissociative attachment, with the electron on what remains, in eV", "methods_and_checks": ["A threshold is the least energy that an electron has to bring for the parts at rest, with no barrier or resonance calculated, and a negative one means that the step gives out energy. Single points in PySCF, in a triple-zeta basis with diffuse functions (quadruple zeta for CCSD(T)), on ωB97X-D3(BJ) structures, with a shared spin–orbit shift and, unless the value is vertical, zero-point energy. A member may never have been made. Each ion has the lowest form that any start reached. Other isomers weren't searched for, and may lie lower. Thresholds of attachment aren't checked against measurements."], "members": [{"member": "e⁻ + ZnH(NHtBu) → ZnH⁻ + NHtBu", "ωB97M-V": 2.54, "PBE0-D3(BJ)": 2.43, "r²SCAN-D4": 2.43, "B2GP-PLYP-D3(BJ)": 2.68, "CCSD(T)": 2.76}, {"member": "e⁻ + AlH(NHtBu) → AlH⁻ + NHtBu", "ωB97M-V": 2.59, "PBE0-D3(BJ)": 2.53, "r²SCAN-D4": 2.55, "B2GP-PLYP-D3(BJ)": 2.75, "CCSD(T)": 2.6}, {"member": "e⁻ + SiH(NHtBu) → SiH⁻ + NHtBu", "ωB97M-V": 3.25, "PBE0-D3(BJ)": 2.87, "r²SCAN-D4": 2.68, "B2GP-PLYP-D3(BJ)": 3.17, "CCSD(T)": 3.1}, {"member": "e⁻ + SeH(NHtBu) → SeH⁻ + NHtBu", "ωB97M-V": 0.13, "PBE0-D3(BJ)": 0.11, "r²SCAN-D4": -0.05, "B2GP-PLYP-D3(BJ)": 0.15, "CCSD(T)": 0.13}, {"member": "e⁻ + TeH(NHtBu) → TeH⁻ + NHtBu", "ωB97M-V": -0.06, "PBE0-D3(BJ)": -0.09, "r²SCAN-D4": -0.24, "B2GP-PLYP-D3(BJ)": 0.01, "CCSD(T)": -0.03}], "agreement": {"margin": 0.05, "all methods": {"on_each_member's_sign": {"agree": 3, "disagree": 0, "too_close_to_tell": 2}, "on_each_pair's_order": {"agree": 9, "disagree": 1}}, "PBE0-D3(BJ) against ωB97M-V": {"on_each_member's_sign": {"agree": 5, "disagree": 0}, "on_each_pair's_order": {"agree": 9, "disagree": 0, "too_close_to_tell": 1}, "mean_difference": -0.12, "mean_absolute_difference_as_percent_of_the_mean_size": 7.0, "mean_absolute_difference_in_changes_between_members_as_percent_of_their_mean_size": 8.8}, "r²SCAN-D4 against ωB97M-V": {"on_each_member's_sign": {"agree": 4, "disagree": 0, "too_close_to_tell": 1}, "on_each_pair's_order": {"agree": 9, "disagree": 0, "too_close_to_tell": 1}, "mean_difference": -0.216, "mean_absolute_difference_as_percent_of_the_mean_size": 12.6, "mean_absolute_difference_in_changes_between_members_as_percent_of_their_mean_size": 12.4}, "B2GP-PLYP-D3(BJ) against ωB97M-V": {"on_each_member's_sign": {"agree": 4, "disagree": 0, "too_close_to_tell": 1}, "on_each_pair's_order": {"agree": 9, "disagree": 0, "too_close_to_tell": 1}, "mean_difference": 0.062, "mean_absolute_difference_as_percent_of_the_mean_size": 5.5, "mean_absolute_difference_in_changes_between_members_as_percent_of_their_mean_size": 6.6}, "CCSD(T) against ωB97M-V": {"on_each_member's_sign": {"agree": 4, "disagree": 0, "too_close_to_tell": 1}, "on_each_pair's_order": {"agree": 9, "disagree": 0, "too_close_to_tell": 1}, "mean_difference": 0.022, "mean_absolute_difference_as_percent_of_the_mean_size": 4.8, "mean_absolute_difference_in_changes_between_members_as_percent_of_their_mean_size": 8.5}}}]}